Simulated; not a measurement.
{"formula": "C12H30N2O7", "space_group": "R3", "property": "refractive index and optical absorption", "method": {"name": "r²SCAN+rVV10 by independent particles, moved to HSE06's gap, without excitons, local fields, phonons or spin–orbit coupling", "program": "dft", "known_error": "In our tests on three crystals of molecules or rare-gas atoms the refractive index was 6 to 9% too high, partly because their relaxed cells are denser than the measured ones."}, "notes": ["The onsets rest on HSE06's gap, which is too narrow in such crystals, and leave out excitons, which lower a real edge and so take back much of that error, or reverse it. In our two tests, that gap lay 0.3 and 0.4 eV above the measured edge of absorption.", "Coordinates of k are in the reciprocal axes of the conventional cell.", "The remaining notes are on the crystal's structure and ground state.", "In a crystal of molecules, the gap in r²SCAN+rVV10 was typically 35 to 45% narrower than by G₀W₀ in our tests."], "values": {"refractive_index_at_long_wavelengths": 1.58, "electronic_permittivity": 2.5, "refractive_index_at_589_nm": 1.59, "refractive_index_at_589_nm_by_polarisation": {"across c": 1.59, "along c": 1.61}, "birefringence_at_long_wavelengths": 0.023, "birefringence_at_589_nm": 0.024, "abbe_number": 70, "onset_of_direct_absorption_at_1_per_μm_eV": 6.65, "onset_above_band_gap_eV": 0.06, "onset_of_direct_absorption_at_10_per_μm_eV": 7.08, "direct_absorption_at_589_nm_per_μm": 0, "efficiency_of_an_ideal_solar_cell_0.5_μm_thick_by_direct_absorption_percent": 0.0}, "structure": {"cell": {"a": 11.722, "c": 9.448}, "sites": [["C", "9b", 0.0027, 0.1207, 0], ["C", "9b", 0.0532, 0.9136, 0.5681], ["C", "9b", 0.1365, 0.7024, 0.2133], ["C", "9b", 0.1752, 0.4318, 0.7634], ["H", "9b", 0.0237, 0.4776, 0.951], ["H", "9b", 0.0289, 0.7247, 0.5471], ["H", "9b", 0.052, 0.1978, 0.512], ["H", "9b", 0.074, 0.9347, 0.6805], ["H", "9b", 0.1046, 0.2017, 1.0009], ["H", "9b", 0.0854, 0.347, 0.7231], ["H", "9b", 0.1469, 0.0342, 0.8907], ["H", "9b", 0.1326, 0.0242, 0.2773], ["H", "9b", 0.1525, 0.747, 0.765], ["H", "9b", 0.1626, 0.749, 0.1087], ["O", "3a", 0, 0, 0.3682], ["O", "9b", 0.148, 0.4542, 0.904], ["O", "9b", 0.1771, 0.7963, 0.3238], ["N", "3a", 0, 0, 0.0454], ["N", "3a", 0, 0, 0.5156]], "relaxed_in": "r²SCAN+rVV10", "starting_structure": "a measured one from the Crystallography Open Database"}, "ground_state": {"method": "r²SCAN+rVV10", "program": "dft", "energy_above_hull_meV_per_atom": 198, "magnetic_order": "none"}, "notes_on_the_results": {"notes": ["Every transition is moved up by 1.13 eV, which makes the least direct gap 6.65 eV, as in HSE06. The band gap in HSE06 is 6.59 eV, and without phonons nothing is absorbed between the two.", "The transition across r²SCAN+rVV10's least direct gap, at a point near k = (0.25, −0.08, 0.43), is weak: its Kane energy 2|p|²/m is 0.29 eV, as a mean over polarisations (0.06 across c and 0.75 along c). No transition at that point up to 3.0 eV higher has a mean Kane energy of 1 eV.", "Up to 14 eV, the mean ε₂, smoothed by 0.1 eV, has peaks of 0.44 at 7.2 eV, 0.83 at 8.2 eV and 3.4 at 13.3 eV.", "The remaining notes are on the crystal's structure and ground state.", "Its volume ends 7% smaller than in the measured structure from which it began. The calculation leaves out thermal and zero-point expansion."]}, "run_times": {"this_property": ["HSE06 single point with band energies (51 atoms, 3×3×3 k-mesh, bands at 6 k-points): 35 s on 16 vCPUs (AMD EPYC).", "r²SCAN+rVV10 single point with independent-particle optics (51 atoms, 54 k-points, 175 bands, k·p interpolation between the k-points): 22 s on 16 vCPUs (AMD EPYC).", "r²SCAN+rVV10 single point with independent-particle optics (51 atoms, 54 k-points, 1 k-point for the optics, 80 empty bands): 19 s on 16 vCPUs (AMD EPYC).", "Together these used 20 vCPU-minutes."]}}